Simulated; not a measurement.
{"material": "amorphous Nb₄₃Ti₄₀La₁₇ oxide", "family": "optical oxide films and glasses", "design": {"base": "Nb", "second": "La", "second_percent": 17, "third": "Ti", "third_percent": 40, "fourth": null, "fourth_percent": 0}, "nominal_atomic_percent": {"La": 5.43, "Nb": 13.74, "O": 68.05, "Ti": 12.78}, "method": "One cell of this glass, which learned potentials quenched from the melt and DFT then relaxed. One cell's values scatter about the glass's. Springs kept the hot anions from pairing. So fast a quench leaves more disorder than a real glass has, and the composition may really crystallise or unmix. VASP then calculated the cells in r²SCAN+rVV10 at one k-point, without spin. A cell counts as relaxed if no force is over 0.15 eV/Å. A learned potential proposes how the ions follow a strain or a field, and directions in which it slides are pinned. That can leave one cell's modulus a fifth too high. The moduli are Voigt's averages, an upper bound. Neighbours are counted within 1.32 times the cation's usual distance to its three nearest anions, and their means are over the cations. The mean bond length averages each kind of bond's median. The formation energy is from the elements' crystals and molecules, whose runs had their own cutoff and k-meshes, with no correction. The electrons' responses are plain r²SCAN's. The spectrum is of independent electrons on a finer mesh, with the empty bands raised by HSE06's shift. Tauc's line is fitted where α is 30,000 to 200,000 per cm, and no gap is given where it ends well below the cells' lowest transitions. The index is at 633 nm, from ε∞ in a finite field, with that spectrum's dispersion.", "check_against_measurements": {"summary": "Against measurements on dense films and bulk glasses of oxides and oxynitrides, this method's mean error, and its root-mean-square error in a change, were: density 1% low and 5% (45 cases); Young's modulus 18% low and 21% (29 cases); index 1% high and 3% (34 cases); dielectric constant κ 3% low and 37% (76 cases); Tauc gap 13% low and 23% (31 cases, and 1 with no value). Over amorphous materials of all sorts, they were 1% high and 2% for 50 bond lengths, and 1% high and 13% for 53 coordination numbers. No formation energy or thermal conductivity was compared.", "properties": {"density": {"bar": "met", "least_change_taken_as_resolved": "12%"}, "Young's modulus": {"bar": "missed, with an error in a change of 21% (23% among films), against a bar of 11% and 64% for predicting no change", "least_change_taken_as_resolved": "26%"}, "refractive index": {"bar": "missed, with an error in a change of 4.1% among films, against a bar of 3.5% and 19% for predicting no change", "least_change_taken_as_resolved": "7%"}, "dielectric constant κ": {"bar": "missed, with an error in a change of 37% (45% among films), against a bar of 15% and 90% for predicting no change", "least_change_taken_as_resolved": "57%"}, "Tauc gap": {"bar": "missed, with an error in a change of 23%, against a bar of 9% and 39% for predicting no change", "least_change_taken_as_resolved": "26%"}, "mean bond length": {"bar": "missed, with an error in a change of 2.7% among films, against a bar of 2% and 22% for predicting no change", "least_change_taken_as_resolved": "4%"}, "mean coordination number": {"bar": "missed, with an error in a change of 13% (15% among films), against a bar of 10% and 69% for predicting no change", "least_change_taken_as_resolved": "17%"}}}, "atoms_in_the_cell": {"La": 5, "Nb": 13, "O": 66, "Ti": 13}, "density_g_per_cm3": 4.766, "youngs_modulus_gpa": 91.753, "mean_coordination": 5.871, "mean_bond_length_angstrom": 2.066, "formation_energy_ev_per_atom": -3.196, "static_dielectric_constant": 26.263, "refractive_index": 2.264, "tauc_gap_ev": 4.084, "bulk_modulus_gpa": 85.572, "shear_modulus_gpa": 34.721, "electronic_dielectric_constant": 4.867, "hse06_gap_between_levels_at_gamma_ev": 4.245, "failures": [], "structure_from_the_learned_potential": {"cubic_cell_side_angstrom": 10.76, "positions_angstrom": {"La": [[3.004, 8.4, 7.114], [6.196, 8.827, 3.09], [1.813, 9.691, 2.885], [9.785, 6.084, 8.037], [1.412, 3.045, 7.3]], "Nb": [[0.719, 8.95, 9.403], [0.268, 10.403, 6.022], [4.103, 6.102, 4.489], [9.756, 7.786, 4.474], [6.745, 4.682, 10.647], [3.651, 6.769, 0.957], [9.915, 10.72, 0.894], [8.346, 10.035, 8.857], [6.14, 4.223, 7.098], [8.41, 7.66, 0.511], [4.66, 0.909, 8.233], [6.508, 1.199, 0.738], [4.906, 0.573, 4.827]], "O": [[9.283, 5.894, 3.665], [2.867, 0.276, 0.96], [10.267, 1.918, 0.43], [0.422, 4.43, 9.037], [9.962, 2.247, 8.391], [2.034, 5.985, 1.558], [3.008, 3.25, 10.127], [10.094, 10.514, 9.622], [0.587, 4.409, 3.349], [7.747, 3.294, 7.126], [10.449, 4.364, 6.149], [8.57, 4.465, 9.655], [1.03, 9.862, 7.735], [5.208, 2.51, 7.386], [5.209, 7.322, 7.726], [8.063, 0.535, 10.672], [5.626, 10.352, 1.228], [6.675, 0.099, 4.285], [6.521, 2.85, 10.418], [10.577, 4.234, 1.005], [0.12, 0.574, 2.364], [9.528, 8.116, 9.475], [1.856, 9.608, 5.341], [3.267, 4.522, 3.828], [7.317, 9.052, 10.182], [8.678, 1.441, 5.497], [3.576, 1.899, 4.44], [10.38, 7.42, 6.093], [7.708, 4.395, 1.5], [9.691, 2.574, 3.467], [1.047, 7.372, 8.497], [0.496, 9.382, 0.653], [4.71, 10.555, 6.546], [7.406, 5.888, 6.85], [7.2, 6.596, 10.052], [7.369, 6.994, 2.028], [7.855, 7.943, 4.828], [5.008, 8.006, 0.053], [5.944, 2.423, 4.534], [10.105, 9.663, 4.444], [9.343, 10.43, 7.205], [0.66, 1.372, 5.813], [5.05, 5.271, 0.554], [2.74, 6.835, 5.398], [5.597, 4.767, 8.821], [5.362, 7.616, 5.135], [7.245, 0.732, 8.223], [2.924, 1.168, 8.089], [5.053, 4.947, 5.814], [3.068, 8.567, 1.28], [7.929, 3.946, 4.366], [0.435, 7.508, 3.146], [4.378, 7.009, 2.808], [2.588, 9.258, 9.639], [5.735, 4.871, 3.362], [8.722, 9.306, 1.6], [2.017, 2.574, 1.947], [4.783, 2.43, 1.846], [3.111, 6.351, 9.918], [3.021, 4.648, 7.702], [4.955, 9.721, 8.975], [4.715, 1.076, 10.211], [7.49, 1.585, 2.241], [4.191, 10.043, 3.732], [9.899, 6.679, 0.873], [7.368, 8.641, 7.73]], "Ti": [[3.281, 2.072, 0.77], [4.524, 3.243, 3.524], [7.764, 1.991, 4.078], [3.995, 9.81, 0.041], [7.431, 5.263, 3.028], [9.856, 4.202, 4.487], [8.621, 1.692, 7.303], [0.34, 5.827, 2.146], [0.2, 2.716, 2.087], [6.71, 7.495, 6.399], [10.039, 3.473, 10.004], [5.941, 8.105, 9.205], [3.667, 4.749, 9.291]]}}, "structure_relaxed_by_dft": {"cubic_cell_side_angstrom": 10.765, "positions_angstrom": {"La": [[3.036, 8.471, 7.08], [6.161, 8.829, 3.101], [1.804, 9.676, 2.889], [9.786, 6.08, 8.028], [1.381, 2.994, 7.381]], "Nb": [[0.729, 8.954, 9.403], [0.233, 10.406, 6.025], [4.082, 6.113, 4.501], [9.741, 7.803, 4.463], [6.751, 4.681, 10.648], [3.669, 6.773, 0.945], [9.936, 10.736, 0.894], [8.381, 10.035, 8.885], [6.133, 4.211, 7.087], [8.408, 7.684, 0.519], [4.697, 0.894, 8.242], [6.521, 1.19, 0.736], [4.915, 0.593, 4.841]], "O": [[9.297, 5.897, 3.663], [2.868, 0.283, 0.952], [10.285, 1.926, 0.437], [0.405, 4.426, 9.063], [9.923, 2.238, 8.428], [2.019, 6.026, 1.544], [3.027, 3.242, 10.132], [10.132, 10.538, 9.627], [0.593, 4.42, 3.347], [7.768, 3.318, 7.125], [10.459, 4.36, 6.168], [8.562, 4.477, 9.658], [1.031, 9.862, 7.731], [5.253, 2.476, 7.343], [5.207, 7.32, 7.732], [8.091, 0.526, 10.657], [5.635, 10.351, 1.229], [6.665, 0.075, 4.295], [6.533, 2.84, 10.43], [10.562, 4.238, 1.016], [0.137, 0.593, 2.366], [9.512, 8.164, 9.467], [1.834, 9.635, 5.332], [3.272, 4.539, 3.81], [7.31, 9.058, 10.198], [8.657, 1.413, 5.505], [3.592, 1.945, 4.467], [10.349, 7.465, 6.1], [7.692, 4.404, 1.509], [9.712, 2.573, 3.482], [1.023, 7.366, 8.52], [0.506, 9.391, 0.654], [4.699, 10.546, 6.552], [7.398, 5.886, 6.85], [7.198, 6.6, 10.052], [7.382, 7.01, 2.026], [7.836, 7.913, 4.807], [5.011, 7.999, 0.043], [5.965, 2.423, 4.505], [10.087, 9.68, 4.43], [9.341, 10.414, 7.219], [0.625, 1.374, 5.842], [5.065, 5.278, 0.575], [2.718, 6.861, 5.407], [5.606, 4.751, 8.817], [5.332, 7.638, 5.148], [7.241, 0.718, 8.22], [2.955, 1.166, 8.115], [5.049, 4.954, 5.807], [3.103, 8.584, 1.294], [7.951, 3.945, 4.359], [0.421, 7.519, 3.149], [4.365, 7.005, 2.812], [2.602, 9.251, 9.643], [5.749, 4.886, 3.363], [8.745, 9.313, 1.599], [2.042, 2.6, 1.944], [4.813, 2.401, 1.844], [3.11, 6.33, 9.924], [3.033, 4.58, 7.697], [4.974, 9.721, 8.984], [4.734, 1.071, 10.219], [7.517, 1.563, 2.237], [4.167, 10.091, 3.742], [9.913, 6.698, 0.843], [7.381, 8.621, 7.737]], "Ti": [[3.299, 2.064, 0.772], [4.531, 3.251, 3.512], [7.789, 1.999, 4.073], [3.999, 9.812, 0.034], [7.441, 5.279, 3.045], [9.885, 4.21, 4.49], [8.594, 1.703, 7.312], [0.331, 5.845, 2.133], [0.22, 2.718, 2.1], [6.706, 7.495, 6.4], [10.022, 3.485, 10.036], [5.962, 8.086, 9.203], [3.674, 4.735, 9.284]]}}, "run_times": ["melt and quench on the learned potential PET-MAD-S 1.6 (with VASP's single points, to correct its pressure), 6 runs (97 to 104 atoms): 6,178 to 9,498 s each on 4 vCPUs (AMD EPYC).", "r²SCAN+rVV10 relaxation in VASP, 6 runs (97 to 104 atoms): 506 to 2,492 s each on 16 vCPUs (AMD EPYC, Intel Xeon).", "r²SCAN response to a field in VASP, 4 runs (97 to 103 atoms): 3,364 to 4,449 s each on 16 vCPUs (AMD EPYC, Intel Xeon).", "r²SCAN response to a field in VASP (again, by damped steps, as the Born charges had missed their sum rule) (103 atoms): 4,539 s on 16 vCPUs (AMD EPYC).", "r²SCAN+rVV10 force constants in VASP, 4 runs (97 to 103 atoms): 1,006 to 1,416 s each on 16 vCPUs (AMD EPYC).", "r²SCAN+rVV10 elastic constants in VASP, 5 runs (97 to 103 atoms): 1,824 to 2,869 s each on 16 vCPUs (AMD EPYC, Intel Xeon).", "HSE06 levels in VASP, 4 runs (97 to 103 atoms): 275 to 580 s each on 16 vCPUs (AMD EPYC, Intel Xeon).", "r²SCAN optical spectrum in VASP, 4 runs (97 to 103 atoms): 983 to 1,464 s each on 16 vCPUs (AMD EPYC).", "r²SCAN+rVV10 elastic constants in VASP, with no result: 4,559 s on 16 vCPUs (AMD EPYC)."]}